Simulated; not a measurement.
{"formula": "PtO2", "space_group": "Pa-3", "property": "orbital make-up of the electronic states", "method": {"name": "r²SCAN, with Löwdin's projections of the states", "program": "our DFT code", "known_error": "In our tests on 61 crystals, our DFT code and VASP agreed within 0.05 eV on a centre and 1 point on a share nine times in ten, but another choice of orbitals often changes a share by 10 to 60% of itself, and typically moves a centre by 0.1 eV, or by 0.3 for an early metal's d and 0.7 for a metal's p."}, "notes": ["Our DFT code projects the states on free atoms' orbitals, made orthogonal by Löwdin's method, and our own script averages over energy, so counts and shares are approximate.", "A shell's centre is the mean energy of the middle 80% of its filled states, over all its element's atoms, and its marks are the means around their 10% and 90% points. Its count includes its share of the bonds, so a formally empty shell has one too.", "What a shell has below the lowest energy that is counted, as in the 2s bands of N, O and F, is left out, so its count can be short.", "Energies are from the valence-band top, and states are counted down to −12 eV. A shell may have gaps between its marks, so its centre is a mean and needn't be a level. Weight in a distant band can pull a mark far out, and the centre too.", "The shares of the highest filled and the lowest empty state are means over any states that are degenerate with them. Those within 0.3 eV can differ, since a flatter band nearby can outweigh that state.", "The rest of the states lies in shells that aren't named, such as most elements' outer s, or in no orbital, as between the atoms. Most metals' empty p shells aren't projected on, so their neighbours' counts and shares take in part of that weight.", "These states are calculated without spin–orbit coupling, which would split Pt 5d, and could mix or swap the make-up of the band edges.", "The remaining notes are on the crystal's structure and ground state.", "A real form can lie above another if it is made at high pressure or temperature. DFT can also misrank two forms, as r²SCAN puts rutile above anatase, and hcp Co above bcc."], "caution": "The crystal's structure or ground state is in some doubt; see the notes after the results.", "structure": {"cell": {"a": 4.919}, "sites": [["Pt", "4a", 0, 0, 0], ["O", "8c", 0.3443, 0.3443, 0.3443]], "relaxed_in": "r²SCAN", "starting_structure": "a calculated one from the Materials Project"}, "values": {"filled_shells": {"Pt 5d": {"electrons_per_atom": 7.6, "centre_eV": -4.5, "lower_mark_eV": -8.2, "upper_mark_eV": -1.3}, "O 2p": {"electrons_per_atom": 4.9, "centre_eV": -4.77, "lower_mark_eV": -8.2, "upper_mark_eV": -1.0}}, "shares_within_0.3_eV_of_the_valence_band_top_percent": {"O 2p": 60, "Pt 5d": 38, "the rest": 2}, "shares_within_0.3_eV_of_the_conduction_band_bottom_percent": {"Pt 5d": 63, "O 2p": 19, "the rest": 18}, "shares_of_the_highest_filled_state_percent": {"O 2p": 60, "Pt 5d": 37, "the rest": 3}, "shares_of_the_lowest_empty_state_percent": {"Pt 5d": 61, "O 2p": 22, "the rest": 16}}, "ground_state": {"method": "r²SCAN", "program": "our DFT code", "energy_above_hull_meV_per_atom": 54, "magnetic_order": "none"}, "notes_on_the_results": {"notes": ["The remaining notes are on the crystal's structure and ground state.", "The crystal lies 54 meV per atom above another structure of this formula, a measured one (COD 1530633) in space group Pnnm.", "In r²SCAN, a gap as narrow as this crystal's is often half the real one, or less."]}, "run_times": {"this_property": ["Our DFT code, r²SCAN single point with density of states (12 atoms, 7×7×7 k-mesh, 11×11×11 k-mesh for the density of states): 5 s on 16 vCPUs (AMD EPYC)."]}}